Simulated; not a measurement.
{"property": "how strain changes a hop's barrier", "host": "zinc-blende CdTe", "formula": "CdTe", "defect": "an interstitial H", "symbol": "H_i", "method": "Plane-wave PAW DFT, in a supercell of 256 sites with one k-point away from Γ, Gaussian smearing of 0.01 eV and no symmetry, at 0 K and without vibrations, dispersion or spin–orbit coupling. The starts are the lowest form and the highest saddle of the lowest path for long-range travel that a search with elastic bands had found in r²SCAN, without strain and with an older build. r²SCAN relaxed the atoms to 0.005 eV/Å without strain, and to 0.01 at each strain of the series. The saddle, to twice those forces, came from a minimum-mode search that tested its curvature and order once but not its ends, and was mostly followed by relaxations across that mode and our own Newton steps along it. HSE06 and PBEsol each moved the atoms again, without strain. Each method has its own lattice and elastic constants, and its cutoff's middle is 570 eV in r²SCAN, 510 eV in HSE06 and 510 eV in PBEsol. Each relaxed cell was searched for lower electronic states. A strained one starts from the unstrained structure and magnetic order, so another form may come lower under strain. Dipoles come from the stress less the perfect supercell's, averaged over the defect's own symmetry. Charged formation energies have Kumagai and Oba's correction, with r²SCAN's static permittivity and its slope in the strain. Their dipoles take the band edge's own slope, in place of the program's estimated offset. A barrier is a plain difference of energies.", "known_error": "This kind missed its check against measurements. The main methods missed five measured migration volumes, all small, by 93% of their mean size on average. Only one was in a host with a gap, germanium, where r²SCAN has the right sign but over twice the size. No saddle's anisotropy was checked. A migration volume can depend on the supercell's size, mostly in oxides and Ge. In r²SCAN a larger supercell changed 13 of 77 migration volumes by over 10% and 0.5 Å³, with a median of 19% among those. Ten of them were among the 32 in oxides, and two among the five in Ge.", "definitions": "Strain and stress are positive in tension. The conventional cell's a lies along x and its b in the plane of x and y, and tensors are listed as xx, yy, zz, yz, xz and xy. The elastic dipole is minus the formation energy's slope in the strain, with the atoms' chemical potentials fixed. The relaxation volume is that energy's slope in the pressure, where 1 Å³ is 6.24 meV/GPa. It's the crystal's change of volume at a fixed number of sites. An atom's listed neighbours are only its nearest, and may leave out bonds that are over about a tenth longer. A charged defect's values depend on where its electrons go, and have the Fermi level tied to the valence band's top unless they name the conduction band. Where a strain splits either edge, dipoles and slopes take its mean. The barrier is the saddle's energy over the lowest form's, which needn't lie beside it, and leaves out the defect's formation. The migration dipole is the saddle's less the mean over the lowest form's orientations, and a positive migration volume means that pressure raises the barrier. Under biaxial strain the crystal is a film on the named plane with a free face, and under uniaxial stress a bar along the named direction with free sides, both by linear elasticity. Slopes are for the printed orientation under each equivalent plane or direction. The series takes at each sign the one that lowers the energy most, as if the defect could turn, and does so for the form and the saddle separately, so it gives the easiest copy of this hop, which needn't be enough for long-range travel. The barrier's slopes hold only while a strain splits the lowest form's orientations by less than kT.", "notes": ["This charge needn't be the stable one at a given Fermi level."], "host_crystal": {"space_group": "F-43m", "a_b_c_Å": {"r²SCAN": [6.557, 6.557, 6.557], "HSE06": [6.564, 6.564, 6.564], "PBEsol": [6.49, 6.49, 6.49]}, "volume_per_atom_Å3": {"r²SCAN": 35.25, "HSE06": 35.35, "PBEsol": 34.17}, "bulk_modulus_GPa": {"r²SCAN": 40, "HSE06": 40, "PBEsol": 41}, "elastic_constants_in_r²SCAN_GPa": {"C11": 52, "C12": 35, "C44": 20}, "band_gap_eV": {"r²SCAN": 1.17, "HSE06": 1.5, "PBEsol": 0.65}, "gap_under_pressure_meV_per_GPa": {"r²SCAN": 79.6, "HSE06": 86.0, "PBEsol": 70.5}}, "lowest_form": {"charge": -1, "net_spin_μB": 0, "structure_in_r²SCAN": {"point_group_within_0.04_Å": "mm2", "in_words": "One H lies between the sites, with 2 Cd at 1.95 to 1.96 Å. One Cd has 1 H at 1.96 Å, 3 Te at 2.84 to 2.86 Å, 1 Te at 3.30 Å and 1 Cd at 3.34 Å, and lies 0.76 Å from a site of Cd, which in the perfect crystal has 4 neighbours at a mean 2.84 Å. The host's other largest moves are Cd by 0.77 Å, Te by 0.30 Å and Te by 0.30 Å.", "nearest_atoms_Å": ["Cd 0.59 -0.51 0.59", "H -0.59 0.51 -0.59", "Cd -1.77 -0.51 -1.77", "Te -0.65 0.78 2.80", "Te 2.80 0.78 -0.65", "Te -0.59 -2.83 -0.59", "Te 2.52 -2.37 2.52", "Te -3.70 -2.37 -3.70"]}, "Bader_charges_and_volumes_in_r²SCAN": "H -0.46 e and 8.8 Å³; Cd +0.69 e and 22.6 Å³; the perfect host's Cd +0.62 e and 24.9 Å³; the perfect host's Te -0.62 e and 45.6 Å³", "elastic_dipole_eV": {"r²SCAN": [-0.4, 0.0, -0.4, 0.0, -1.4, 0.0], "HSE06": [-0.1, 0.3, -0.1, 0.0, -1.4, 0.0], "PBEsol": [-1.1, -0.7, -1.1, 0.0, -1.6, 0.0]}, "relaxation_volume_Å3": {"r²SCAN": -0.9, "HSE06": 0.3, "PBEsol": -3.6}, "relaxation_volume_with_the_Fermi_level_at_the_conduction_band_Å3": {"r²SCAN": -13.7, "HSE06": -13.5, "PBEsol": -14.9}}, "saddle": {"charge": -1, "net_spin_μB": 0, "structure_in_r²SCAN": {"point_group_within_0.04_Å": "mm2", "in_words": "One H lies between the sites, with 1 Cd at 1.78 Å. The host's other largest moves are Cd by 0.59 Å, Te by 0.54 Å, Te by 0.54 Å and Cd by 0.46 Å.", "nearest_atoms_Å": ["H 0.00 0.00 0.00", "Cd -1.78 0.00 0.00", "Te -0.87 -2.01 2.01", "Te -0.87 2.01 -2.01", "Cd -2.46 3.60 -3.60"]}, "Bader_charges_and_volumes_in_r²SCAN": "H -0.40 e and 10.5 Å³", "elastic_dipole_eV": {"r²SCAN": [-3.9, 0.8, 0.8, -5.5, 0.0, 0.0], "HSE06": [-3.5, 1.3, 1.3, -5.6, 0.0, 0.0], "PBEsol": [-4.6, 0.1, 0.1, -5.2, 0.0, 0.0]}, "relaxation_volume_Å3": {"r²SCAN": -3.1, "HSE06": -1.2, "PBEsol": -5.5}, "relaxation_volume_with_the_Fermi_level_at_the_conduction_band_Å3": {"r²SCAN": -15.8, "HSE06": -15.0, "PBEsol": -16.8}}, "hop": {"largest_moves_between_its_ends": "H by (0.0, 3.3, 3.2) Å and Cd by (-0.5, 0.4, -0.5) Å", "barrier_eV": {"r²SCAN": 0.74, "HSE06": 0.73, "PBEsol": 0.65}, "migration_dipole_eV": {"r²SCAN": [-3.7, 1.0, 1.0, -5.5, 0.0, 0.0], "HSE06": [-3.6, 1.3, 1.3, -5.6, 0.0, 0.0], "PBEsol": [-3.6, 1.1, 1.1, -5.2, 0.0, 0.0]}, "migration_volume_Å3": {"r²SCAN": -2.1, "HSE06": -1.5, "PBEsol": -1.9}, "slopes_of_the_barrier": {"meV_per_%_of_biaxial_strain": {"(0 0 1), (0 1 0)": {"r²SCAN": 41, "HSE06": 40, "PBEsol": 40}, "(1 0 0)": {"r²SCAN": -71, "HSE06": -72, "PBEsol": -71}}, "meV_per_%_of_strain_under_uniaxial_stress": {"[1 1 0], [1 -1 0], [1 0 -1], [1 0 1]": {"r²SCAN": 20, "HSE06": 20, "PBEsol": 20}, "[0 1 1]": {"r²SCAN": 19, "HSE06": 21, "PBEsol": 17}, "[0 1 -1]": {"r²SCAN": -90, "HSE06": -92, "PBEsol": -88}}}, "classical_rates_with_an_assumed_prefactor_of_1e13_per_s": {"at_400_°C": {"log10_of_hops_per_s": {"r²SCAN": 7.5, "HSE06": 7.6, "PBEsol": 8.1}, "factor_at_1_GPa_of_pressure": {"r²SCAN": 1.3, "HSE06": 1.2, "PBEsol": 1.2}, "range_of_the_methods_in_decades": 0.7}}}, "agreement_of_the_methods": "Each of the defect's volumes and slopes has 3 methods. Of the 10 that aren't close to zero, they differ on the sign of 1 (the volume of the lowest form), and their range is a median 10% of the largest size.", "series_in_r²SCAN": {"hydrostatic_pressure": {"volume_change_%": [-1.5, 0.0, 1.5], "pressure_GPa": [0.63, 0.0, -0.58], "lowest_form": {"mean_distance_from_H_to_its_2_nearest_Cd_Å": [1.955, 1.954, 1.952]}, "saddle": {"mean_distance_from_H_to_its_1_nearest_Cd_Å": [1.781, 1.779, 1.775]}, "barrier_eV": [0.73, 0.739, 0.747]}, "biaxial_strain_on_(0 0 1)_unless_another_is_named": {"strain_%": [-2.0, -1.0, 0.0, 1.0, 2.0], "stress_GPa": [-0.84, -0.41, 0.0, 0.38, 0.75], "volume_change_per_unit_strain": 0.65, "lowest_form": {"plane": ["(0 1 0)", "(0 1 0)", null, "(0 0 1)", "(0 0 1)"], "mean_distance_from_H_to_its_2_nearest_Cd_Å": [1.946, 1.952, 1.954, 1.952, 1.949]}, "saddle": {"plane": ["(0 0 1)", "(0 0 1)", null, "(1 0 0)", "(1 0 0)"], "mean_distance_from_H_to_its_1_nearest_Cd_Å": [1.775, 1.777, 1.779, 1.773, 1.769]}, "barrier_eV": [0.657, 0.701, 0.739, 0.671, 0.601]}, "uniaxial_stress_along_[1 1 0]_unless_another_is_named": {"strain_%": [-1.0, 0.0, 1.0], "stress_GPa": [-0.4, 0.0, 0.39], "volume_change_per_unit_strain": 0.33, "lowest_form": {"direction": ["[1 0 1]", null, "[1 0 -1]"], "mean_distance_from_H_to_its_2_nearest_Cd_Å": [1.951, 1.954, 1.954]}, "saddle": {"direction": ["[1 1 0]", null, "[0 1 -1]"], "mean_distance_from_H_to_its_1_nearest_Cd_Å": [1.778, 1.779, 1.772]}, "barrier_eV": [0.736, 0.739, 0.661]}}, "run_times": ["r²SCAN relaxation and search for lower states of the perfect supercell, in the DFT code (256 atoms): 602 s on 32 vCPUs (AMD EPYC).", "r²SCAN relaxation and search for lower states, in the DFT code (257 atoms): 1,761 s on 32 vCPUs (AMD EPYC 9755).", "r²SCAN relaxations and searches for lower states under strain of the perfect supercell, in the DFT code, 8 runs (256 atoms): 1,583 to 6,688 s each on 32 vCPUs (AMD EPYC, AMD EPYC 9755, Intel Xeon).", "r²SCAN relaxations and searches for lower states under strain, in the DFT code, in which at least one calculation stopped for want of memory (257 atoms): 1,613 s on 32 vCPUs (Intel Xeon 6975P-C).", "r²SCAN relaxations and searches for lower states under strain, in the DFT code (257 atoms): 4,795 s on 32 vCPUs (AMD EPYC).", "r²SCAN saddle search and search for lower states, in the DFT code (257 atoms): 4,825 s on 32 vCPUs (Intel Xeon 6975P-C).", "r²SCAN relaxations and searches for lower states under strain of the perfect supercell, in the DFT code, in which at least one calculation stopped for want of memory (256 atoms): 3,818 s on 32 vCPUs (Intel Xeon).", "r²SCAN saddle searches and searches for lower states under strain, in the DFT code (257 atoms): 10,764 s on 32 vCPUs (Intel Xeon 6975P-C).", "HSE06 relaxation and search for lower states of the perfect supercell, in the DFT code (256 atoms): 231 s on one H200.", "HSE06 relaxation and search for lower states, in the DFT code (257 atoms): 274 s on one H100.", "HSE06 saddle search and search for lower states, in the DFT code (257 atoms): 272 s on one H100.", "PBEsol relaxation and search for lower states of the perfect supercell, in the DFT code (256 atoms): 862 s on 32 vCPUs (Intel Xeon).", "PBEsol relaxation and search for lower states, in the DFT code (257 atoms): 832 s on 32 vCPUs (AMD EPYC 9755).", "PBEsol saddle search and search for lower states, in the DFT code (257 atoms): 830 s on 32 vCPUs (Intel Xeon 6975P-C)."]}